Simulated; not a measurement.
{"formula": "Gd4N2Se3", "space_group": "C2/m", "property": "Mössbauer parameters", "of": {"nucleus": "155Gd"}, "method": {"name": "r²SCAN", "program": "dft", "known_error": "In our tests its isomer shifts missed 17 measured ones by 0.02 mm/s on average, of a range of 0.7."}, "notes": ["The parameters are for atoms at rest. Velocities are for the γ ray of 86.5 keV. The coupling is eQVzz, for the ground level's tabulated quadrupole moment Q of +1270 mb (Stone, IAEA, INDC(NDS)-0833, 2021). A site's number counts its element's sites in the structure's order.", "The isomer shift is against a source in SmPd₃, from the density at the nucleus by a straight line that is fitted to the measured shifts of 17 sites. Thirteen of those sites are in closely related silicides, and none is in an oxide. In our tests on three metals, Vzz was 0.4 to 1.6 times the measured one.", "Spin–orbit coupling is left out, which can move the gradients at and beside Gd. In our tests it moved some heavy elements' by next to nothing, and Bi's in Bi₂Se₃ by over half.", "The gradients are those of the magnetic state, whose order, uneven filling of the orbitals or slight distortion can give a site a gradient or an asymmetry that the structure's symmetry forbids.", "The remaining notes are on the crystal's structure and ground state.", "The gap in r²SCAN is typically 20 to 30% too narrow, by our tests.", "r²SCAN can choose the wrong magnetic order, or give one to a crystal that really has none."], "caution": "The crystal's structure or ground state is in some doubt; see the notes after the results.", "values": {"sites": {"Gd1": {"isomer_shift_mm_per_s": 0.49, "quadrupole_coupling_mm_per_s": 8.9, "Vzz_1e21_V_per_m2": 20.2, "asymmetry": 0.03, "Vzz_axis": "at 78° to its shortest bond (to N)"}, "Gd2": {"isomer_shift_mm_per_s": 0.48, "quadrupole_coupling_mm_per_s": -7.71, "Vzz_1e21_V_per_m2": -17.5, "asymmetry": 0.03, "Vzz_axis": "at 13° to its shortest bond (to N)"}}, "mean_isomer_shift_mm_per_s": 0.49}, "structure": {"cell": {"a": 13.446, "b": 3.976, "c": 10.41, "beta": 130.22}, "sites": [["Gd", "4i", 0.2461, 0, 0.3612], ["Gd", "4i", 0.442, 0, 0.1501], ["N", "4i", 0.351, 0, 0.6384], ["Se", "2a", 0, 0, 0], ["Se", "4i", 0.1635, 0, 0.7699]], "relaxed_in": "r²SCAN", "starting_structure": "a calculated one, made by putting other elements into a structure from the Materials Project or the Crystallography Open Database and relaxing it with the learned potential PET-OMat"}, "ground_state": {"method": "r²SCAN", "program": "dft", "energy_above_hull_meV_per_atom": 0, "magnetic_order": "antiferromagnetic"}, "notes_on_the_results": {"notes": ["No hyperfine field is given, since in our tests at Eu and Gd its contact part was 3 to 8 times the whole measured field.", "The remaining notes are on the crystal's structure and ground state.", "In rougher runs, whose k-points may differ, another magnetic order lies only 2.5 meV per Gd above the one that is given, and has a gap in r²SCAN that is about 0.4 eV narrower."]}, "run_times": {"this_property": ["r²SCAN single point with electric field gradients (9 atoms, 180 k-points, spin-polarised): 60 s on 16 vCPUs (Intel Xeon)."]}}